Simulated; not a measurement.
{"formula": "SrNiBi2", "space_group": "C2/m", "property": "orbital make-up of the electronic states", "method": {"name": "r²SCAN+rVV10, with Löwdin's projections of the states", "program": "our DFT code", "known_error": "In our tests on 61 crystals, our DFT code and VASP agreed within 0.05 eV on a centre and 1 point on a share nine times in ten, but another choice of orbitals often changes a share by 10 to 60% of itself, and typically moves a centre by 0.1 eV, or by 0.3 for an early metal's d and 0.7 for a metal's p."}, "notes": ["Our DFT code projects the states on free atoms' orbitals, made orthogonal by Löwdin's method, and our own script averages over energy, so counts and shares are approximate.", "A shell's centre is the mean energy of the middle 80% of its filled states, over all its element's atoms, and its marks are the means around their 10% and 90% points. Its count includes its share of the bonds, so a formally empty shell has one too.", "Energies are from the Fermi level, and states are counted down to −12 eV, or −17 for Bi 6s and Bi 6p. A shell may have gaps between its marks, so its centre is a mean and needn't be a level. Weight in a distant band can pull a mark far out, and the centre too.", "Densities of states are of both spins, and are converged to about 5%, except beside narrow peaks and in dips. Those at the Fermi level are averaged over about 0.1 eV, so beside a steep edge they take in its tail.", "The rest of the states lies in shells that aren't named, such as most elements' outer s, or in no orbital, as between the atoms. Most metals' empty p shells aren't projected on, so their neighbours' counts and shares take in part of that weight.", "The empty d shell of Sr is projected on for the shares, and not for the counts.", "The d shell of Sr is wide enough to take in part of the neighbours' states, so its weight at the Fermi level can be too high.", "These states are calculated without spin–orbit coupling, which would split Bi 6p."], "values": {"filled_shells": {"Ni 3d": {"electrons_per_atom": 9.0, "centre_eV": -1.68, "lower_mark_eV": -2.9, "upper_mark_eV": -0.8}, "Bi 6s": {"electrons_per_atom": 1.8, "centre_eV": -10.99, "lower_mark_eV": -12.1, "upper_mark_eV": -7.3}, "Bi 6p": {"electrons_per_atom": 3.8, "centre_eV": -2.58, "lower_mark_eV": -4.8, "upper_mark_eV": -0.6}}, "states_at_the_fermi_level_per_eV_per_atom": 0.59, "mean_states_per_eV_per_atom_in_ranges_from_the_fermi_level": {"−1.5 to 0 eV": 1.12, "−0.3 to 0 eV": 0.53, "0 to 0.3 eV": 0.53, "0 to 1.5 eV": 0.41}, "shares_at_the_fermi_level_percent": {"Bi 6p": 43, "Ni 3d": 34, "Sr 4d": 17, "Bi 6s": 2, "the rest": 5}, "states_at_the_fermi_level_per_eV_per_atom_of_its_element": {"Sr 4d": 0.39, "Ni 3d": 0.8, "Bi 6s": 0.021, "Bi 6p": 0.51}}, "structure": {"cell": {"a": 6.463, "b": 6.493, "c": 10.767, "beta": 105.84}, "sites": [["Sr", "4i", 0.1187, 0, 0.7543], ["Ni", "4g", 0, 0.2046, 0], ["Bi", "4f", 0.25, 0.25, 0.5], ["Bi", "4i", 0.3408, 0, 0.1168]], "relaxed_in": "r²SCAN+rVV10", "starting_structure": "a calculated one from the Alexandria database"}, "ground_state": {"method": "r²SCAN+rVV10", "program": "our DFT code", "energy_above_hull_meV_per_atom": 76, "magnetic_order": "none"}, "notes_on_the_results": {"notes": ["Within 1.5 eV of the Fermi level the density of states, per eV and atom and averaged over about 0.1 eV, is highest (2.51) at −1.45 eV. It stays above half of that from −1.78 to −0.93 eV, which reaches beyond those 1.5 eV. Within 1.5 eV of the Fermi level it is lowest (0.23) at the upper end of that range.", "The remaining notes are on the crystal's structure and ground state.", "Spin–orbit coupling takes the ground state's density of states at the Fermi level from 0.59 to 0.72 per eV per atom."]}, "run_times": {"this_property": ["Our DFT code, r²SCAN+rVV10 single point with density of states, 2 runs (8 atoms, 256 k-points, 1,575-point k-mesh for the density of states): 32 to 38 s each on 16 vCPUs (AMD EPYC).", "Of these, the runs added for the analysis of the shells (methods run: r²SCAN+rVV10) used 8.5 vCPU-minutes.", "Of these, the runs added for the analysis of the Fermi level (methods run: r²SCAN+rVV10) used 10 vCPU-minutes.", "A calculation may also rest on runs that weren't added for it."]}}